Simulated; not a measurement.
{"series": "Pd adatoms on metals' close-packed faces", "what_changes": "the substrate's metal", "about": "These values are gathered from the members' own records, and the series may have further members that aren't given here. A pair of members is compared in the methods that have both. The methods disagree on it if two put it in opposite orders, each by more than any stated margin, and it's otherwise too close to tell if one is within that margin. Signs are counted likewise. A percentage is null where the mean size is within the margin. Agreement between methods doesn't show that they're right.", "quantities": [{"quantity": "barrier for hopping, in the easiest direction, in eV", "methods_and_checks": ["Plane-wave PAW in the DFT code. Sites and paths were searched on a learned potential that was corrected to each member's first method, and were converged in every semilocal one, while any hybrid's values are single points. A barrier for hopping is the highest saddle on the lowest route that was found from the adatom's lowest site to a copy of it, less that site's energy. On flat faces, mostly of metals, r²SCAN+rVV10's barriers have a median error of 26% against 87 measurements, which misses our mark of 20%."], "members": [{"member": "Mg(0001)", "r²SCAN+rVV10": 0.08, "PBEsol": 0.112, "RPBE": 0.065}, {"member": "Al(111)", "r²SCAN+rVV10": 0.057, "PBEsol": 0.036, "RPBE": 0.069}, {"member": "Ti(0001)", "note": "Its own record lists a doubt.", "PBEsol": 0.218, "r²SCAN+rVV10": 0.15, "RPBE": 0.179}, {"member": "Co(0001)", "RPBE": 0.101, "r²SCAN+rVV10": 0.109}, {"member": "fcc Co(111)", "RPBE": 0.088, "r²SCAN+rVV10": 0.08}, {"member": "Ni(111)", "RPBE": 0.07, "r²SCAN+rVV10": 0.095}, {"member": "Cu(111)", "r²SCAN+rVV10": 0.045, "PBEsol": 0.044, "RPBE": 0.039}, {"member": "Zn(0001)", "r²SCAN+rVV10": 0.062, "PBEsol": 0.049, "RPBE": 0.017}, {"member": "Zr(0001)", "note": "Its own record lists a doubt.", "PBEsol": 0.271, "r²SCAN+rVV10": 0.267, "RPBE": 0.222}, {"member": "Ru(0001)", "note": "Its own record lists a doubt.", "r²SCAN+rVV10": 0.164, "PBEsol": 0.163, "RPBE": 0.131}, {"member": "Rh(111)", "note": "Its own record lists a doubt.", "PBEsol": 0.131, "r²SCAN+rVV10": 0.132, "RPBE": 0.11}, {"member": "Pd(111)", "note": "Its own record lists a doubt.", "PBEsol": 0.139, "r²SCAN+rVV10": 0.127, "RPBE": 0.105}, {"member": "Ag(111)", "r²SCAN+rVV10": 0.054, "PBEsol": 0.061, "RPBE": 0.045}, {"member": "Hf(0001)", "note": "Its own record lists a doubt.", "PBEsol": 0.273, "r²SCAN+rVV10": 0.281, "RPBE": 0.261}, {"member": "Re(0001)", "r²SCAN+rVV10": 0.365, "PBEsol": 0.381, "RPBE": 0.316}, {"member": "Os(0001)", "r²SCAN+rVV10": 0.214, "PBEsol": 0.211, "RPBE": 0.173}, {"member": "Ir(111)", "r²SCAN+rVV10": 0.195, "PBEsol": 0.19, "RPBE": 0.163}, {"member": "Pt(111)", "note": "Its own record lists a doubt.", "r²SCAN+rVV10": 0.255, "PBEsol": 0.242, "RPBE": 0.21}, {"member": "Au(111)", "r²SCAN+rVV10": 0.128, "PBEsol": 0.138, "RPBE": 0.107}], "agreement": {"margin": 0.02, "RPBE against r²SCAN+rVV10": {"on_each_member's_sign": {"agree": 18, "disagree": 0, "too_close_to_tell": 1}, "on_each_pair's_order": {"agree": 139, "disagree": 0, "too_close_to_tell": 32}, "mean_difference": -0.0205, "mean_absolute_difference_as_percent_of_the_mean_size": 17.0, "mean_absolute_difference_in_changes_between_members_as_percent_of_their_mean_size": 23.8}, "PBEsol against r²SCAN+rVV10": {"on_each_member's_sign": {"agree": 16, "disagree": 0}, "on_each_pair's_order": {"agree": 102, "disagree": 1, "too_close_to_tell": 17}, "mean_difference": 0.00519, "mean_absolute_difference_as_percent_of_the_mean_size": 8.3, "mean_absolute_difference_in_changes_between_members_as_percent_of_their_mean_size": 19.6}}}, {"quantity": "adsorption energy, in eV", "methods_and_checks": ["Plane-wave PAW in the DFT code. Sites and paths were searched on a learned potential that was corrected to each member's first method, and were converged in every semilocal one, while any hybrid's values are single points. An adsorption energy is from the clean slab and the free atom, and is negative where the atom binds. Against 26 measured adsorption energies of metal atoms, nearly all on metals, r²SCAN+rVV10's median error is 26% (0.53 eV; always guessing the measured median gives 15%), and it binds too strongly in 21. That misses our mark of 10%."], "members": [{"member": "Mg(0001)", "r²SCAN+rVV10": -4.058, "PBEsol": -4.147, "RPBE": -3.282}, {"member": "Al(111)", "r²SCAN+rVV10": -4.587, "PBEsol": -4.673, "RPBE": -3.712}, {"member": "Ti(0001)", "note": "Its own record lists a doubt.", "PBEsol": -5.434, "r²SCAN+rVV10": -4.982, "RPBE": -4.232}, {"member": "Co(0001)", "RPBE": -2.838, "r²SCAN+rVV10": -3.89}, {"member": "fcc Co(111)", "RPBE": -2.881, "r²SCAN+rVV10": -3.952}, {"member": "Ni(111)", "RPBE": -2.697, "r²SCAN+rVV10": -3.756}, {"member": "Cu(111)", "r²SCAN+rVV10": -3.548, "PBEsol": -3.473, "RPBE": -2.519}, {"member": "Zn(0001)", "r²SCAN+rVV10": -3.428, "PBEsol": -3.456, "RPBE": -2.524}, {"member": "Zr(0001)", "note": "Its own record lists a doubt.", "PBEsol": -5.388, "r²SCAN+rVV10": -5.22, "RPBE": -4.345}, {"member": "Ru(0001)", "note": "Its own record lists a doubt.", "r²SCAN+rVV10": -4.112, "PBEsol": -4.113, "RPBE": -3.072}, {"member": "Rh(111)", "note": "Its own record lists a doubt.", "PBEsol": -3.717, "r²SCAN+rVV10": -3.708, "RPBE": -2.685}, {"member": "Pd(111)", "note": "Its own record lists a doubt.", "PBEsol": -3.278, "r²SCAN+rVV10": -3.33, "RPBE": -2.254}, {"member": "Ag(111)", "r²SCAN+rVV10": -3.066, "PBEsol": -2.974, "RPBE": -2.07}, {"member": "Hf(0001)", "note": "Its own record lists a doubt.", "PBEsol": -5.579, "r²SCAN+rVV10": -5.518, "RPBE": -4.523}, {"member": "Re(0001)", "r²SCAN+rVV10": -4.394, "PBEsol": -4.403, "RPBE": -3.354}, {"member": "Os(0001)", "r²SCAN+rVV10": -4.409, "PBEsol": -4.404, "RPBE": -3.359}, {"member": "Ir(111)", "r²SCAN+rVV10": -4.014, "PBEsol": -3.969, "RPBE": -2.942}, {"member": "Pt(111)", "note": "Its own record lists a doubt.", "r²SCAN+rVV10": -3.777, "PBEsol": -3.669, "RPBE": -2.677}, {"member": "Au(111)", "r²SCAN+rVV10": -3.31, "PBEsol": -3.237, "RPBE": -2.268}], "agreement": {"margin": 0.02, "all methods": {"on_each_member's_sign": {"agree": 19, "disagree": 0}, "on_each_pair's_order": {"agree": 163, "disagree": 3, "too_close_to_tell": 5}}, "RPBE against r²SCAN+rVV10": {"on_each_member's_sign": {"agree": 19, "disagree": 0}, "on_each_pair's_order": {"agree": 164, "disagree": 1, "too_close_to_tell": 6}, "mean_difference": 0.991, "mean_absolute_difference_as_percent_of_the_mean_size": 24.4, "mean_absolute_difference_in_changes_between_members_as_percent_of_their_mean_size": 14.4}, "PBEsol against r²SCAN+rVV10": {"on_each_member's_sign": {"agree": 16, "disagree": 0}, "on_each_pair's_order": {"agree": 114, "disagree": 3, "too_close_to_tell": 3}, "mean_difference": -0.0283, "mean_absolute_difference_as_percent_of_the_mean_size": 2.1, "mean_absolute_difference_in_changes_between_members_as_percent_of_their_mean_size": 16.1}}}]}